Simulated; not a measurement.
{"formula": "Y2Ir2Si2C", "space_group": "C2/m", "property": "electric field gradients and quadrupole couplings", "method": {"name": "r²SCAN", "program": "dft", "known_error": "These runs use's own PAW data, which differ from the ground state's."}, "notes": ["The gradients are for atoms at rest. Vzz is the tensor's principal value of largest size. A coupling is the size of eQVzz/h, for the isotope's tabulated quadrupole moment Q (Stone, IAEA, INDC(NDS)-0833, 2021).", "Spin–orbit coupling is left out, which can move the gradients at and beside Ir. In our tests it moved some heavy elements' by next to nothing, and Bi's in Bi₂Se₃ by over half."], "caution": "Some of these results are doubtful; see the notes after them.", "structure": {"cell": {"a": 10.902, "b": 3.989, "c": 6.948, "beta": 129.26}, "sites": [["Y", "4i", 0.432, 0, 0.6984], ["Ir", "4i", 0.2058, 0, 0.0992], ["Si", "4i", 0.1465, 0, 0.686], ["C", "2a", 0, 0, 0]], "relaxed_in": "r²SCAN", "starting_structure": "a calculated one from the Alexandria database"}, "values": {"sites": {"Y": {"Vzz_1e21_V_per_m2": 2.08, "asymmetry": 0.02}, "Ir": {"Vzz_1e21_V_per_m2": -9.39, "asymmetry": 0.76, "Vzz_axis": "at 27° to its shortest bond (to C)", "isotope": "191Ir", "quadrupole_coupling_size_MHz": 185, "highest_NQR_line_MHz": 101}, "Si": {"Vzz_1e21_V_per_m2": 2.95, "asymmetry": 0.27}, "C": {"Vzz_1e21_V_per_m2": -3.07, "asymmetry": 0.24}}}, "ground_state": {"method": "r²SCAN", "program": "dft", "energy_above_hull_meV_per_atom": 93, "magnetic_order": "none"}, "notes_on_the_results": {"notes": ["By Löwdin's projections in the DFT code, Ir's d orbitals hold 7.88 electrons, and dxy + dx²−y² − (dxz + dyz)/2 − dz² is +0.23, with z along the axis of Vzz. These counts move charge from anions to cations, so they compare only between sites with like neighbours, and to about 0.03 electron. A positive imbalance makes Vzz more positive, but uneven p orbitals, which aren't counted, often outweigh it.", "The gradient at Ir is less sure than the known error says.", "At Y, Si and C, a coarser mesh of k-points may change the gradient by up to a quarter, or by 0.04 × 10²¹ V/m² where it is small."]}, "run_times": {"this_property": ["r²SCAN single point with electric field gradients (7 atoms, 3,600 k-points): 2.8 min on 4 vCPUs (Intel Xeon).", "r²SCAN single point with electric field gradients on a coarser k-mesh as a check (7 atoms, 1,728 k-points): 46 s on 4 vCPUs (Intel Xeon).", "r²SCAN single point (7 atoms, 756 k-points): 44 s on 4 vCPUs (Intel Xeon).", "Together these used 17 vCPU-minutes."]}}